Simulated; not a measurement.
{"property": "capture of carriers at a defect's level", "host": "β-Si₃N₄", "formula": "Si3N4", "space_group": "P6_3/m", "defect": "Pd on a site of Si", "symbol": "Pd_Si", "level": "(-1/-2)", "series": ["Capture at the levels of Pd_Si in β-Si₃N₄", "Capture at the (-1/-2) level of Pd_Si in β-Si₃N₄, alone and with a neighbouring defect", "Capture at the (-1/-2) level of defects on a site of Si in β-Si₃N₄", "Capture at the (-1/-2) level of Pd on a cation's site, in several hosts"], "method": "Every value is calculated by DFT, and not measured, in our plane-wave PAW DFT code. Each is under its method's name: the screened hybrid HSE06; DD-r²SCAN, which is r²SCAN with a share of 1/ε∞ = 0.248 of unscreened exact exchange; the middle-range hybrid HISS; or plain r²SCAN, whose gap is too narrow. The cell has 168 sites, on r²SCAN's lattice, with one mean-value k-point and smooth cutoffs centred on 480 eV (HSE06 and HISS) and 510 eV (DD-r²SCAN and r²SCAN). Each charge's start came from a search of many sites, shapes and spins in r²SCAN and HSE06. HSE06 relaxed those starts. To find two states that a downhill path joins, one charge's structure is then given the other charge and relaxed. Each method relaxed both states at those spins, and followed each along the line through the minima, with closed shells kept unpolarised. Lower electronic states were searched for at both minima's structures, and not at the other points. The points take a looser SCF tolerance than the default, which moved a test's energy by under 0.2 meV. Where the carrier leaves its orbital on the defect, the difference of the two curves is extended as a straight line. Levels have Kumagai and Oba's correction (Phys. Rev. B 89, 195205), and count from that method's own band edges. The ions beyond the cell are added, as a second vibration that a point charge displaces, to the relaxation energies, Huang–Rhys factors, light, barriers and cross-sections. Cross-sections follow Alkauskas, Yan and Van de Walle (Phys. Rev. B 90, 075202), on each method's anharmonic curves. All take HSE06's electron–phonon coupling with the bands within 26 meV of the edge, uncorrected for the cell's charge, and a point charge's Sommerfeld factor at HSE06's harmonic mean mass. That analysis is by our own code. There is no spin–orbit coupling, dispersion term, vibrational entropy or narrowing of the gap by vibrations.", "lab_check": {"result": "This kind missed most of the marks that were set before it was compared with measurements. Only its levels passed. The figures are HSE06's, mostly for Si, Ge and GaN, and no gate oxide or silicon nitride was checked.", "levels": "Passed in HSE06 and DD-r²SCAN, and missed in the other two. 55 of 57 were found, and missed by 0.13 eV on average (10% of the gap), and by up to 0.67. DD-r²SCAN's missed by 0.13, HISS's by 0.18 and r²SCAN's by 0.28. Differences within a host missed by 0.14 eV, which is 90% of their mean size, though those over 0.2 eV had the right sign in 93% of pairs. The only three in oxides (Ga₂O₃ and ZnO) were all about 0.4 eV too shallow (34 to 71% of their depth). HSE06's gaps of GaN and AlN are 8% too narrow, and the other hybrids' 5 to 16% too wide. Oxides' gaps may be further off.", "relaxation_energies": "Missed. 20 were too large by 0.17 eV on average (53% of the measured mean), as an offset and not a factor, and the other hybrids' were larger still. In GaN about 0.07 eV of that comes from how the measured ones are defined. Changes within a host were good to 28%, and those over 0.1 eV had the right sign in 96% of pairs. Ten phonon energies were 37% too low, largely as they leave out the ions beyond the cell.", "light": "Missed. All 16 energies were too low, by 0.45 eV on average (17%; DD-r²SCAN's missed by 12% and HISS's by 11%) and by up to 1.3 in ZnO, though changes over 0.2 eV within a host all had the right sign. Ten widths in GaN were within 11% on average, but their order was unreliable.", "cross_sections": "Missed badly. 30 of 44 got a value. The 16 that release under three times their relaxation energy were off by a median factor of 10, and by up to 10⁵. The other 14 were off by a median factor of about 6,000, and by up to 10¹⁰ or more, nearly all too low, as were all 7 at attractive centres.", "barriers": "Missed. The cross-sections' own had a value for only 11, which missed by 0.02 eV on average, or as much as their size. Of the 16 classical barriers on the curves, 8 were under 0.1 eV, and the rest were 0.12 to 2.3 eV. So a high barrier or a small cross-section here doesn't show that the real capture is slow."}, "known_error": "A random sample, of 69 levels of 25 defects, was repeated in HSE06 in a cell about twice as large, at one k-point. In gaps over 2 eV the levels moved by 0.3% of the gap on average, the relaxation energies by 1.5% of their mean and the barriers by 5% of theirs. In narrower gaps those were 1.3%, 7% and 27%, the last mostly in a few cases. Cross-sections typically moved under twofold, but at worst by over 10⁵ (in Ge). By the later, fuller set of those repeats, about one in nine distances between the minima, and one in seven Huang–Rhys factors, moved by 10% or more. Searching 26 crossings in all coordinates changed their barriers by about 20% of their mean, and lowered 5 by over 0.1 eV. In a small cell, VASP's HSE06 repeated 172 sums of the two relaxation energies to 0.3% of their mean in the wider gaps, and to 0.5% in the narrower. In one more it ended in another electronic state, and was 55% higher. A barrier that rests on an extended curve is rough. Searching 47 defects again, with three times the random moves, found a state that was over 0.1 eV lower at 5 of their 154 stable charges (3%), all in oxides.", "definitions": "Q is the mass-weighted distance along the straight line from the higher charge's minimum (x = 0) to the lower's (x = 1). A charge's relaxation energy is its energy at the other's structure above its own minimum. Its phonon energy is from the cell's curvature along Q about that minimum, and its Huang–Rhys factor counts the phonons in its relaxation. A barrier on the curves is the least classical energy at which the two states meet, with the carrier at its band's edge. Tunnelling or a crossing off the line can make a real activation energy far lower, and a repulsive centre's field adds to it. Marcus's is (released − λ)²/4λ, for the mean relaxation energy λ, where the two are within twofold. A capture is inverted if it releases more than the final charge's relaxation energy. Light's energies are vertical ones, between the level and that band's edge. They're given where they lie in the gap and both charges keep the carrier on the defect, and don't show that it glows. A width is at half height, for a Gaussian. It takes one vibration along the line for all those in the cell, and so is narrower than they would give wherever soft and stiff ones both take part. A cross-section is for direct capture by many phonons alone, into one final structure, and is the coefficient over √(3kT/m), with the density-of-states mass. It leaves out capture through excited or hydrogen-like states, other vibrations, Auger capture and light, so a real one can be far larger. The carrier is taken to be in its band, though many oxides trap holes by themselves. A host's atom between the sites, with an empty site beside it, has sometimes just swung aside by about 1 Å, with its bonds whole. A small v is a vacancy.", "notes_with_values_in_HSE06_unless_they_name_another_method": ["Some of these results are doubtful; see the notes after them."], "band_gap_eV": {"HSE06": 5.77, "DD-r²SCAN": 6.95, "HISS": 6.62, "r²SCAN": 4.99}, "level_above_valence_band_eV": {"HSE06": 2.66, "DD-r²SCAN": 3.16, "HISS": 2.97, "r²SCAN": 2.25}, "distance_between_the_minima_u½Å": {"HSE06": 2.23, "DD-r²SCAN": 2.17, "HISS": 2.03, "r²SCAN": 2.36}, "longest_move_of_an_atom_Å": {"HSE06": 0.18, "DD-r²SCAN": 0.18, "HISS": 0.16, "r²SCAN": 0.19}, "part_of_each_relaxation_energy_from_ions_beyond_the_cell_eV": 0.21, "states": [{"charge": -1, "net_spin_μB": 3, "relaxation_energy_eV": {"HSE06": 0.71, "DD-r²SCAN": 0.73, "HISS": 0.74, "r²SCAN": 0.68}, "phonon_energy_meV": {"HSE06": 29, "DD-r²SCAN": 31, "HISS": 33, "r²SCAN": 27}, "Huang_Rhys_factor": {"HSE06": 19.0, "DD-r²SCAN": 19.0, "HISS": 18.0, "r²SCAN": 19.0}}, {"charge": -2, "net_spin_μB": 2, "structure_in_HSE06": "One Pd lies on a 4-fold site of Si, with 4 N at 2.04 to 2.06 Å.", "relaxation_energy_eV": {"HSE06": 0.69, "DD-r²SCAN": 0.72, "HISS": 0.73, "r²SCAN": 0.66}, "phonon_energy_meV": {"HSE06": 29, "DD-r²SCAN": 31, "HISS": 33, "r²SCAN": 27}, "Huang_Rhys_factor": {"HSE06": 18.0, "DD-r²SCAN": 18.0, "HISS": 18.0, "r²SCAN": 19.0}}], "electron_capture": {"reaction": "Pd_Si(-1) + e⁻ → Pd_Si(-2)", "centre": "repulsive", "energy_released_eV": {"HSE06": 3.11, "DD-r²SCAN": 3.79, "HISS": 3.65, "r²SCAN": 2.74}, "barrier_rests_on_an_extended_curve_in": "HSE06, DD-r²SCAN, HISS and r²SCAN", "barrier_on_the_curves_eV": {"DD-r²SCAN": "over 2.5", "HISS": "over 2.5"}, "Marcus's_barrier_eV": {"HSE06": 2.07, "DD-r²SCAN": "over 2.5", "HISS": "over 2.5", "r²SCAN": 1.58}, "emitted_light_eV": {"HSE06": 2.42, "DD-r²SCAN": 3.07, "HISS": 2.92, "r²SCAN": 2.07}, "its_width_at_0_K_eV": {"HSE06": 0.47, "DD-r²SCAN": 0.48, "HISS": 0.49, "r²SCAN": 0.46}, "absorbed_light_that_frees_the_carrier_eV": {"HSE06": 3.82, "DD-r²SCAN": 4.53, "HISS": 4.39, "r²SCAN": 3.42}, "doubts_on_the_cross_section": "In HSE06 the capture releases over three times its relaxation energy, where one vibration gives far too little, and other routes usually take over. The coupling along the line is very weak, as it is where symmetry forbids it, so other vibrations, or a band just past the edge, may carry the capture.", "direct_multiphonon_cross_section_at_300_K_cm²": {"HSE06": "under 1e-24", "DD-r²SCAN": "under 1e-24", "HISS": "under 1e-24", "r²SCAN": "under 1e-24"}, "in_HSE06": {"coupling_eV_per_u½Å": 0.0003, "coupling_taken_at": "Pd_Si(-2)", "Sommerfeld_factor_at_300_K": 0.0019}}, "hole_capture": {"reaction": "Pd_Si(-2) + h⁺ → Pd_Si(-1)", "centre": "attractive", "energy_released_eV": {"HSE06": 2.66, "DD-r²SCAN": 3.16, "HISS": 2.97, "r²SCAN": 2.25}, "barrier_rests_on_an_extended_curve_in": "HSE06, DD-r²SCAN, HISS and r²SCAN", "Marcus's_barrier_eV": {"HSE06": 1.37, "DD-r²SCAN": 2.03, "HISS": 1.7, "r²SCAN": 0.92}, "emitted_light_eV": {"HSE06": 1.95, "DD-r²SCAN": 2.42, "HISS": 2.23, "r²SCAN": 1.57}, "its_width_at_0_K_eV": {"HSE06": 0.48, "DD-r²SCAN": 0.49, "HISS": 0.49, "r²SCAN": 0.47}, "absorbed_light_that_frees_the_carrier_eV": {"HSE06": 3.35, "DD-r²SCAN": 3.88, "HISS": 3.71, "r²SCAN": 2.91}, "doubts_on_the_cross_section": "In HSE06 the capture releases over three times its relaxation energy, where one vibration gives far too little, and other routes usually take over. An attractive centre often captures much faster through its hydrogen-like states.", "direct_multiphonon_cross_section_at_300_K_cm²": {"HSE06": 7e-23, "DD-r²SCAN": "under 1e-24", "HISS": "under 1e-24", "r²SCAN": 2e-20}, "in_HSE06": {"coupling_eV_per_u½Å": 0.0065, "coupling_taken_at": "Pd_Si(-1)", "Sommerfeld_factor_at_300_K": 41.0, "coefficient_at_300_K_cm³_per_s": 8.1e-16, "cross_section_cm²": {"150 K": 3e-23, "450 K": 2.6e-22}, "its_activation_energy_near_300_K_eV": 0.06}}, "agreement_between_methods": {"the_level_lies": {"in the gap's lower half": "HSE06, DD-r²SCAN, HISS and r²SCAN"}, "the_lower_barrier_on_the_curves_is": {"the hole's": "HSE06, DD-r²SCAN, HISS and r²SCAN"}, "the_electron's_capture_is": {"inverted": "HSE06, DD-r²SCAN, HISS and r²SCAN"}, "the_hole's_capture_is": {"inverted": "HSE06, DD-r²SCAN, HISS and r²SCAN"}, "range_of_λ_among_the_hybrids_as_percent_of_its_mean": 5}, "atoms_in_HSE06": {"orbital_that_takes_the_carrier": "By Löwdin's projections at x = 0.5 and one k-point, which can make like atoms differ, it has 48% on Pd1 (mostly d), 13% on N2 (mostly p), 13% on N3 (mostly p) and 11% on N1 (mostly p), and 1% on the half of the atoms that is furthest from the defect.", "bonds_and_near_distances_that_change_most_Å_from_-1_to_-2": ["N1–Pd1 1.952 → 2.060", "Si3–N3 1.662 → 1.622", "N2–Si2 1.662 → 1.622", "Si4–N1 1.679 → 1.647", "Si1–N1 1.679 → 1.649", "N3–Pd1 2.006 → 2.037"], "columns": "atom | place at x = 0, in Å from the defect's middle | move to x = 1, in Å | moments at x = 0 and 1, in μB | Bader charges likewise", "nearest_atoms": ["Pd1 | 0.00 0.00 0.00 | -0.10 0.15 0.00 | 1.53 1.23 | 1.00 0.80", "N1 | 1.48 -1.27 0.00 | -0.05 0.04 0.00 | 0.32 0.15 | -1.98 -2.13", "N2 | -0.21 1.05 1.70 | 0.10 0.03 0.11 | 0.22 0.09 | -2.07 -2.20", "N3 | -0.21 1.05 -1.70 | 0.10 0.03 -0.12 | 0.22 0.09 | -2.07 -2.20", "Si1 | 2.93 -0.42 0.00 | -0.06 -0.01 0.00 | 0.04 0.02 | 3.19 3.19", "Si2 | -0.16 -0.04 2.96 | 0.02 -0.01 0.02 | 0.03 0.01 | 3.19 3.20", "Si3 | -0.16 -0.04 -2.96 | 0.02 -0.01 -0.02 | 0.03 0.01 | 3.19 3.20", "Si4 | 1.07 -2.90 0.00 | -0.01 0.06 0.00 | 0.04 0.02 | 3.20 3.19"]}, "curves_in_HSE06": {"columns": "x | Q in u½Å | the cell's energy in eV above its own minimum, of Pd_Si(-1) | of Pd_Si(-2). Brackets mark a point that the curve leaves out, as one charge's electrons are changing their state there or before it, and a dash one that wasn't obtained.", "points": ["-2.14 | -4.77 | 2.615 | –", "-1.59 | -3.56 | 1.413 | –", "-1.06 | -2.37 | 0.610 | –", "-0.52 | -1.17 | 0.144 | (1.049)", "0.00 | 0.00 | 0.000 | 0.486", "0.25 | 0.56 | 0.032 | 0.275", "0.50 | 1.12 | 0.127 | 0.123", "0.75 | 1.67 | 0.284 | 0.031", "1.00 | 2.23 | 0.501 | 0.000", "1.53 | 3.42 | 1.152 | 0.141", "2.10 | 4.68 | 2.082 | 0.598", "2.68 | 5.99 | (3.219) | 1.393", "3.31 | 7.39 | – | 2.586"]}, "host_crystal": {"primitive_cell_Å": ["0.0000 0.0000 -2.9061", "3.8027 -6.5865 0.0000", "-7.6055 0.0000 0.0000"], "supercell_matrix": [[0, 2, 1], [0, 1, -1], [-4, -1, 0]], "nearest_image_Å": 13.2, "means_over_directions_in_r²SCAN": {"optical_permittivity": 4.02, "static_permittivity": 7.75, "mean_longitudinal_optical_phonon_meV": 130}, "masses_of_one_band_and_valley_in_HSE06": {"electron": {"density_of_states": 0.71, "harmonic_mean": 0.47}, "hole": {"density_of_states": 1.0, "harmonic_mean": 0.96}}}, "notes_on_the_results": {"notes_with_values_in_HSE06_unless_they_name_another_method": ["In the search for starts Pd_Si(-1) had another spin within 0.1 eV, so its spin is undecided."]}, "run_times": ["HSE06 relaxation and search for lower electronic states in our DFT code, 3 runs (168 atoms): 27 to 31 s each on one H200.", "HSE06 in our DFT code: both charges' relaxations, the points of both curves, and the searches for lower electronic states (168 atoms): 171 s on one H200.", "HSE06 relaxation of the perfect supercell, and band edges in the primitive cell, in our DFT code (168 atoms): 27 s on one H200.", "HSE06 electron–phonon couplings with the band edges in our DFT code (168 atoms): 109 s on one H200.", "DD-r²SCAN in our DFT code: both charges' relaxations, the points of both curves, and the searches for lower electronic states (168 atoms): 275 s on one H200.", "DD-r²SCAN relaxation of the perfect supercell, and band edges in the primitive cell, in our DFT code (168 atoms): 17 s on one H200.", "HISS in our DFT code: both charges' relaxations, the points of both curves, and the searches for lower electronic states (168 atoms): 259 s on one H200.", "HISS relaxation of the perfect supercell, and band edges in the primitive cell, in our DFT code (168 atoms): 37 s on one H200.", "r²SCAN in our DFT code: both charges' relaxations, the points of both curves, and the searches for lower electronic states (168 atoms): 522 s on 32 vCPUs (AMD EPYC).", "r²SCAN relaxation of the perfect supercell, and band edges in the primitive cell, in our DFT code (168 atoms): 12 s on 32 vCPUs (AMD EPYC)."]}